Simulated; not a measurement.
{"formula": "V12AuGe3", "space_group": "Pmmm", "property": "magnetic ground state among collinear orders", "method": {"name": "r²SCAN", "program": "dft", "known_error": "On metals of V to Ni other than oxides and halides in our tests, it told rightly whether a magnet has a net moment or is an antiferromagnet in 82 of 96, made strong magnets' net moments 14% too large on average, and gave moments to 13 of 22 that have no magnetic order. Its competing phases and elements may have used any of our builds. Put on one zero, their energies agreed within 0.13 meV per atom in nine of ten, but about one magnetic run in fifty ended in another state."}, "notes": ["The moments are spins alone, and a site's is that within a sphere whose radius is about 0.4 of its atom's shortest bond.", "A label such as V1 counts that element's sites, in the structure's order.", "The values with spin–orbit coupling rest on a further run, with no atom moved and the spins started along c. All the others leave it out.", "Plain r²SCAN's moments in the antiferromagnetic metals that we tested were about right where the measured ones are large, but 1 to 2 μB too high where those are about 2 μB or less. Plain r²SCAN also gives moments, small or large, to many metals that have no magnetic order."], "caution": "Some of these results are doubtful; see the notes after them.", "values": {"magnetic_order": "antiferromagnetic", "kind_of_order_is_decided_in_this_method": true, "net_moment_μB_per_formula_unit": 0.0, "site_moments_μB": {"V1": [1.0, -1.0], "V2": [0.54, -0.54], "V3": [0.96, -0.96], "V4": [0.72, -0.72], "V5": [0.43, -0.43]}, "with_spin_orbit": {"sizes_of_spin_moments_μB": {"V": {"from": 0.42, "to": 0.99}}}, "without_it_on_the_same_k_points": {"sizes_of_spin_moments_μB": {"V": {"from": 0.43, "to": 1.0}}}, "list_of_orders": [{"order": "the ground state's order (spins opposed in all of the V1–V1 pairs at 2.34 Å, all of the V3–V4 pairs at 2.35 Å, all of the V5–V5 pairs at 2.38 Å, none at 2.40 Å and all of the V4–V4 pairs at 2.47 Å)", "energy_meV_per_magnetic_atom": -15.4}, {"order": "spins opposed in all of the V1–V1 pairs at 2.34 Å, all of the V3–V4 pairs at 2.35 Å, all of the V5–V5 pairs at 2.38 Å, none at 2.40 Å and none of the V4–V4 pairs at 2.47 Å (0.2 to 0.9 μB on V)", "energy_meV_per_magnetic_atom": -9.5}, {"order": "spins opposed in all of the V1–V1 pairs at 2.34 Å, all of the V3–V4 pairs at 2.35 Å, all of the V5–V5 pairs at 2.38 Å, all at 2.40 Å and all of the V4–V4 pairs at 2.47 Å", "energy_meV_per_magnetic_atom": -8.5}, {"order": "parallel spins (0.4 μB on only 1/3 of the V)", "energy_meV_per_magnetic_atom": 0}]}, "structure": {"cell": {"a": 4.812, "b": 4.772, "c": 9.539}, "sites": [["V", "2m", 0, 0.248, 0], ["V", "2n", 0, 0.2549, 0.5], ["V", "2s", 0.5, 0, 0.1256], ["V", "2s", 0.5, 0, 0.3706], ["V", "4x", 0.2477, 0.5, 0.2558], ["Au", "1f", 0.5, 0.5, 0], ["Ge", "1h", 0.5, 0.5, 0.5], ["Ge", "2q", 0, 0, 0.2524]], "relaxed_in": "r²SCAN", "starting_structure": "a calculated one from the Alexandria database"}, "ground_state": {"method": "r²SCAN", "program": "dft", "energy_above_hull_meV_per_atom": 7}, "notes_on_the_results": {"notes": ["By their coarse meshes of k-points, the list's energies can be several meV off.", "Spins are opposed in all of the V3–V4 pairs at 2.34 Å and in all of the V2–V2 pairs at 2.34 Å.", "This is the lowest state found from 52 collinear starts. The list's distances and energies, per magnetic atom, are from rougher runs with fewer k-points, on the structure relaxed from parallel spins. With the two compared states relaxed and with the full k-points, this state lies 19.1 meV per magnetic atom below parallel spins. The list leaves out further states, from −7.8 up. The atoms that count as magnetic here are 2/3 of the V.", "In its magnetic order, a distortion shifts atoms by up to 0.01 Å, which is averaged out in the structure that is given."]}}